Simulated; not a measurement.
{"formula": "Li2TeO3", "space_group": "C2/c", "property": "band gap", "method": {"name": "HSE06, without phonons or spin–orbit coupling, but for the values that name the coupling", "program": "dft"}, "notes": ["HSE06's band edges were sought on its k-mesh, at points where the ground state's bands lie at or near their edges, and where its own levels pointed to a narrower gap. So a place that symmetry doesn't fix is usually taken from those bands, and is only rough.", "The change that spin–orbit coupling makes to the gap is from HSE06 made self-consistent with it.", "Coordinates of k are in the reciprocal axes of the conventional cell."], "values": {"band_gap_eV": 4.75, "gap_type": "indirect", "valence_top_at": "Γ", "conduction_bottom_at": "zone-boundary point k = (0.5, 0.5, −0.5)", "least_direct_gap_eV": 4.92, "least_direct_gap_at": "near k = (0.43, 0.38, 0.31)", "band_gap_with_spin_orbit_eV": 4.75, "least_direct_gap_with_spin_orbit_eV": 4.92}, "structure": {"cell": {"a": 4.993, "b": 9.501, "c": 13.363, "beta": 95.75}, "sites": [["Li", "8f", 0.2081, 0.2536, 0.3196], ["Li", "8f", 0.2087, 0.0616, 0.8168], ["Te", "8f", 0.2428, 0.4032, 0.9137], ["O", "8f", 0.1321, 0.4054, 0.6076], ["O", "8f", 0.1789, 0.053, 0.6687], ["O", "8f", 0.1824, 0.2449, 0.1712]], "relaxed_in": "r²SCAN+rVV10", "starting_structure": "a calculated one from the Materials Project"}, "ground_state": {"method": "r²SCAN+rVV10", "program": "dft", "energy_above_hull_meV_per_atom": 0, "band_gap_eV": 3.9, "band_gap_with_spin_orbit_eV": 3.89, "magnetic_order": "none"}, "notes_on_the_results": {"on_the_method": {"known_error": "In our tests on crystals other than halides to which it gave 4 to 6 eV, HSE06 missed 14 measured band gaps by 0.4 eV on average, nearly always too narrow, and 28 edges of absorption by as much, either way."}}, "run_times": {"this_property": ["HSE06 single point with band energies, 2 runs (24 atoms): 20 s (12 k-points, bands at 2 k-points) and 25 s (24 k-points, bands at 4 k-points) on 16 vCPUs (AMD EPYC).", "HSE06+SOC single point with band energies (24 atoms, 12 k-points, bands at 2 k-points): 2.2 min on 16 vCPUs (AMD EPYC).", "Together these used 48 vCPU-minutes."]}}